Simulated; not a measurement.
{"formula": "C8H18BrNO2SZn", "space_group": "P-1", "property": "effective masses", "method": {"name": "r²SCAN+rVV10 without spin–orbit coupling or phonons, as the bare bands' conductivity masses, averaged over each edge's carriers at 300 K", "program": "The DFT code and BoltzTraP2 26.3.1"}, "notes": ["A carrier's mass is the harmonic mean over directions.", "The distance to the next band is the least at one k-point, among the states within 0.1 eV of the edge.", "A density-of-states mass gives the effective density of states at 300 K, and can lie under the conductivity mass where a band isn't parabolic.", "Coordinates of k are in the reciprocal axes of the conventional cell.", "The remaining notes are on the crystal's structure and ground state.", "In a crystal of molecules, the gap in r²SCAN+rVV10 was typically 35 to 45% narrower than by G₀W₀ in our tests."], "caution": "Some of these results are doubtful; see the notes after them.", "values": {"electron_mass_mₑ": 2.1, "electron_masses_by_direction_mₑ": {"at 5° from the normal to the ac plane": 1.0, "at 17° from [101]": 2.3, "at 4° from [10−1]": 32}, "electron_density_of_states_mass_mₑ": 4.4, "effective_density_of_conduction_states_at_300_K_per_cm3": 2.3e+20, "conduction_bottom_at": "near k = (−0.22, 0.02, 0.09)", "distance_to_the_next_conduction_band_eV": 0.01, "hole_mass_mₑ": 10, "hole_masses_by_direction_mₑ": {"at 19° from a": 6.0, "at 14° from [110]": 10, "at 11° from the normal to the ab plane": 47}, "hole_density_of_states_mass_mₑ": 6.5, "effective_density_of_valence_states_at_300_K_per_cm3": 4.1e+20, "valence_top_at": "Γ", "distance_to_the_next_valence_band_eV": 0.09}, "structure": {"cell": {"a": 7.856, "b": 9.577, "c": 9.791, "alpha": 104.14, "beta": 97.7, "gamma": 106.46}, "sites": [["N", "2i", 0.1247, 0.3337, 0.1977], ["H", "2i", 0.0344, 0.895, 0.8582], ["H", "2i", 0.0564, 0.1663, 0.0024], ["H", "2i", 0.1596, 0.6878, 0.0139], ["H", "2i", 0.177, 0.0598, 0.3544], ["H", "2i", 0.2055, 0.4241, 0.0367], ["H", "2i", 0.2504, 0.7483, 0.8734], ["H", "2i", 0.2423, 0.4863, 0.5506], ["H", "2i", 0.2763, 0.8833, 0.0424], ["H", "2i", 0.2581, 0.2332, 0.4988], ["H", "2i", 0.306, 0.5454, 0.2121], ["H", "2i", 0.3714, 0.5431, 0.4242], ["H", "2i", 0.3881, 0.2543, 0.071], ["H", "2i", 0.4176, 0.1416, 0.4353], ["H", "2i", 0.4013, 0.2482, 0.7648], ["H", "2i", 0.4252, 0.0839, 0.8099], ["H", "2i", 0.4454, 0.8438, 0.3107], ["H", "2i", 0.4908, 0.3735, 0.2493], ["H", "2i", 0.4657, 0.5574, 0.8981], ["Zn", "2i", 0.126, 0.6728, 0.4599], ["C", "2i", 0.0078, 0.8027, 0.9078], ["C", "2i", 0.1088, 0.3695, 0.3357], ["C", "2i", 0.1847, 0.7784, 0.9623], ["C", "2i", 0.2354, 0.505, 0.4446], ["C", "2i", 0.2665, 0.4274, 0.1451], ["C", "2i", 0.2802, 0.1258, 0.4528], ["C", "2i", 0.4294, 0.3714, 0.1416], ["C", "2i", 0.4275, 0.1411, 0.7263], ["O", "2i", 0.0255, 0.719, 0.6335], ["O", "2i", 0.311, 0.8831, 0.5211], ["S", "2i", 0.2445, 0.0182, 0.578], ["Br", "2i", 0.0709, 0.3167, 0.7452]], "relaxed_in": "r²SCAN+rVV10", "starting_structure": "a measured one from the Crystallography Open Database"}, "ground_state": {"method": "r²SCAN+rVV10", "program": "dft", "energy_above_hull_meV_per_atom": 166, "magnetic_order": "none"}, "notes_on_the_results": {"on_the_method": {"known_error": "We have no test on crystals of molecules or on bands as narrow as its holes', whose masses depend strongly on the functional, and whose real carriers often hop as small polarons."}}, "run_times": {"this_property": ["r²SCAN+rVV10 single point with band energies, 6 runs (64 atoms, 18 k-points): from 6 s (bands at 1 k-point) to 61 s (bands at 320 k-points) on 16 vCPUs, summing to 4.0 min.", "BoltzTraP2, band interpolation and Boltzmann transport (64 atoms, 7 bands, 569 irreducible k-points): 10 s on 4 vCPUs (AMD EPYC).", "Together these used 64 vCPU-minutes."]}}